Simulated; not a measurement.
{"formula": "LaCu3S3", "space_group": "P-31m", "property": "dielectric response", "method": {"name": "r²SCAN perturbation theory, at 0 K", "program": "dft", "known_error": "In our tests against measurements, in r²SCAN, electronic permittivities over 5, in transition metals' compounds, were typically 16% too high (12 crystals), and static ones under 20 in those compounds were 13% off (10, mostly measured at room temperature)."}, "notes": ["In our tests on crystals that have gaps under 1.5 eV and no Pb or Bi, the electronic permittivity was up to 40% off.", "Our six compounds of Cu had electronic permittivities 15 to 38% too high.", "The indices and the reflectance, at normal incidence, hold well below the gap and above the vibrations, and the polarisability is by Clausius and Mossotti's relation. A single permittivity is a mean over directions, and the single index and the reflectance follow from the mean electronic permittivity. The principal indices are listed lowest first, and the birefringence is their spread.", "Tensors have x along a and y in the plane of a and b, and a Born tensor is that of the atom at its site's listed position, with a row for each direction of the field.", "The listed frequencies are harmonic, at Γ and transverse, with each degenerate set given once. Stability away from Γ wasn't calculated.", "The remaining notes are on the crystal's structure and ground state.", "r²SCAN puts Cu's and Ag's filled d levels too high, so such a compound's gap is typically 0.6 to 1.1 eV too narrow, and can close."], "caution": "Some of these results are doubtful; see the notes after them.", "structure": {"cell": {"a": 6.75, "c": 6.672}, "sites": [["La", "2c", "1/3", "2/3", 0], ["Cu", "6k", 0.34, 0, 0.3729], ["S", "6k", 0.3296, 0, 0.7318]], "relaxed_in": "r²SCAN", "starting_structure": "a guess, made by putting other elements into another crystal's structure, and relaxing or resizing it with learned potentials"}, "values": {"static_permittivity": 15.0, "electronic_permittivity": 8.85, "ionic_permittivity": 6.19, "refractive_index": 2.98, "principal_refractive_indices": [2.911, 2.911, 3.1], "birefringence": 0.188, "reflectance_below_the_gap": 0.247, "electronic_polarisability_Å3_per_formula_unit": 22.7, "static_permittivity_tensor": [[13.8, 0, 0], [0, 13.8, 0], [0, 0, 17.6]], "electronic_permittivity_tensor": [[8.48, 0, 0], [0, 8.48, 0], [0, 0, 9.61]], "born_charges_e": [{"site": "La", "mean": 4.59, "tensor": [[3.92, 0, 0], [0, 3.92, 0], [0, 0, 5.93]]}, {"site": "Cu", "mean": 0.67, "tensor": [[0.79, 0, 0.13], [0, 0.75, 0], [0.23, 0, 0.47]]}, {"site": "S", "mean": -2.2, "tensor": [[-1.63, 0, -0.53], [0, -2.53, 0], [-0.67, 0, -2.45]]}], "infrared_active_frequencies_cm-1": [85, 88, 92, 109, 148, 197, 207, 244, 259, 302], "permittivity_that_each_adds": [0.11, 0.11, 0.55, 0.01, 0.06, 2.17, 1.98, 0.87, 0.32, 0.01], "other_optical_frequencies_cm-1": [69, 89, 94, 95, 99, 100, 105, 110, 135, 233, 254, 267, 285, 286, 319, 323], "highest_polar_longitudinal_frequency_cm-1": 303}, "ground_state": {"method": "r²SCAN", "program": "dft", "energy_above_hull_meV_per_atom": 38, "magnetic_order": "none"}, "notes_on_the_results": {"notes": ["The k-mesh may be coarse for the vibrations. It wasn't refined further, since a small error in their forces would change the static permittivity by under 4%.", "Of the 6.19 that the ions add to the mean permittivity, 2.17 comes from the vibration at 197 cm⁻¹ (kinetic energy 74% S and 17% La), 1.98 from that at 207 cm⁻¹ (72% S and 22% Cu) and 0.87 from that at 244 cm⁻¹ (88% S). The lowest vibration that adds 0.1 or more is at 85 cm⁻¹ (88% Cu), and adds 0.11. The polar vibrations' mean frequency, weighted by what each adds and taken over inverse squares, is 168 cm⁻¹.", "The lowest optical vibration's kinetic energy is 83% Cu and 17% S, and the highest one's 97% S.", "The structure's symmetry forbids piezoelectricity."]}, "run_times": {"this_property": ["r²SCAN DFPT Γ-point phonons, permittivity and Born charges with their ground state (14 atoms, 4×4×4 k-mesh, further k-points of its own for the field's response): 70 s on 16 vCPUs (Intel Xeon)."]}}